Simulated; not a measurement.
{"formula": "TlI3", "space_group": "Pnma", "property": "effective masses", "method": {"name": "r²SCAN+rVV10 without spin–orbit coupling or phonons, as the bare bands' conductivity masses, averaged over each edge's carriers at 300 K", "program": "The DFT code and BoltzTraP2 26.3.1", "known_error": "Without spin–orbit coupling, masses in compounds of Tl, Pb, Bi, Po or At can be far off, and in our tests on two lead chalcogenides were about four times the measured ones or more."}, "notes": ["A carrier's mass is the harmonic mean over directions.", "The distance to the next band is the least at one k-point, among the states within 0.1 eV of the edge.", "Spin–orbit coupling on its heavy atoms can change the masses markedly.", "Coordinates of k are in the reciprocal axes of the conventional cell.", "The remaining notes are on the crystal's structure and ground state.", "The gap of a halide in r²SCAN+rVV10 is typically 25 to 35% too narrow, by our tests.", "With spin–orbit coupling a gap in r²SCAN+rVV10 is usually too narrow, so it needn't be nearer the real one than the gap without."], "structure": {"cell": {"a": 10.451, "b": 6.35, "c": 9.499}, "sites": [["Tl", "4c", 0.1682, 0.25, 0.0251], ["I", "4c", 0.1239, 0.25, 0.5421], ["I", "4c", 0.3497, 0.25, 0.3423], ["I", "4c", 0.4153, 0.25, 0.7633]], "relaxed_in": "r²SCAN+rVV10", "starting_structure": "a calculated one from the Materials Project"}, "values": {"electron_mass_mₑ": 1.1, "electron_masses_by_direction_mₑ": {"along c": 0.85, "along a": 0.88, "along b": 2.1}, "electron_density_of_states_mass_mₑ": 1.9, "effective_density_of_conduction_states_at_300_K_per_cm3": 6.4e+19, "conduction_bottom_at": "near k = (0, 0, 0.44)", "distance_to_the_next_conduction_band_eV": 0.0, "hole_mass_mₑ": 1.2, "hole_masses_by_direction_mₑ": {"along c": 0.73, "along a": 1.3, "along b": 2.6}, "hole_density_of_states_mass_mₑ": 3.1, "effective_density_of_valence_states_at_300_K_per_cm3": 1.3e+20, "valence_top_at": "near k = (0, 0.33, 0.49)", "distance_to_the_next_valence_band_eV": 0.0}, "ground_state": {"method": "r²SCAN+rVV10", "program": "dft", "energy_above_hull_meV_per_atom": 0, "magnetic_order": "none"}, "run_times": {"this_property": ["r²SCAN+rVV10 single point with band energies, 6 runs (16 atoms, 16 k-points): from 12 s (bands at 24 k-points) to 59 s (bands at 320 k-points) on 16 vCPUs (AMD EPYC), summing to 4.3 min.", "r²SCAN+rVV10 single point with band energies (16 atoms, 16 k-points, bands at 2 k-points): 16 s on 4 vCPUs (AMD EPYC).", "BoltzTraP2, band interpolation and Boltzmann transport (16 atoms, 12 bands, 650 irreducible k-points): 9 s on 4 vCPUs (Intel Xeon).", "Together these used 71 vCPU-minutes."]}}